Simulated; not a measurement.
{"series": "The residual resistivity of TiSi (FeB type) with Ti on sites of Si", "what_changes": "their number", "about": "These values are gathered from the members' own records, and the series may have further members that aren't given here. A pair of members is compared in the methods that have both. The methods disagree on it if two put it in opposite orders, each by more than any stated margin, and it's otherwise too close to tell if one is within that margin. Signs are counted likewise. A percentage is null where the mean size is within the margin. Agreement between methods doesn't show that they're right.", "quantities": [{"quantity": "the residual resistivity, in µΩ·cm", "methods_and_checks": ["The Kubo–Greenwood formula on plane-wave DFT in VASP, with our own extrapolation from an added scattering rate η to none, in three random supercells of about 200 sites, with their atoms at rest after relaxations by a learned potential and then PBEsol. The cells' scatter leaves a value unsure by several per cent or more, in all the methods alike, so close members' order is unsure. We didn't calculate whether a crystal would hold so much disorder. We compared about 680 of our results with about 3 defects for each 100 sites, in PBEsol, with the dilute limit by another method and program, which they needn't match exactly. In hosts with ample carriers, about 530 defects with no spin gave a median of 0.99 times that limit, with four fifths between 0.78 and 1.22 times, and all between 0.3 and 2.5. Another 70 weak scatterers, whose limit is under 5 µΩ·cm, gave 0.8 to 2.3 times, and 34 that were run with spin 0.2 to 1.9. In semimetals and other hosts with few carriers, 46 gave 0.1 to 3.3 times. That leaves out the cases that we call unresolved and ten whose guests lay in another place, and no larger amount was compared. The functionals share these errors, so their spread is no bound on them. This method narrowly passed its lab check on crystals. r²SCAN (or PBEsol, for three with moments) was off by a factor of 1.32 on average, where our limit for passing is 1.35, against the measured residual resistivities of 21 crystals with 2 to 26% of vacancies or solutes. It gave 0.6 to 1.3 times the measured value, but 3.5 times for one nitride whose perfect crystal is unstable. It put in the right order all ten pairs that differ only in amount, and whose measured values differ by over 20%. None had interstitials or exchanged atoms, and none was of NiAl, TiN, Ru, Mo, Rh or Ir."], "members": [{"member": "3.1 for each 100 of all its sites, which is 6% of its Si sites", "note": "Its moments began parallel, and its electrons' spins never flip. Unaligned moments or spin–orbit coupling could raise the value. r²SCAN tends to overestimate metals' moments. The perfect crystal should give zero, but gives 36 µΩ·cm in PBEsol, 36 µΩ·cm in r²SCAN and 36 µΩ·cm in LDA, as the fit can take low transitions between a crystal's own bands for scattering. This value may be too high by about as much. The perfect crystal has few or slow carriers, which so few k-points sample poorly, so with few or weak defects the value may be off severalfold.", "PBEsol": 157.0, "r²SCAN": 146.0, "LDA": 157.0}, {"member": "6.2 for each 100 of all its sites, which is 12% of its Si sites", "note": "Its moments began parallel, and its electrons' spins never flip. Unaligned moments or spin–orbit coupling could raise the value. r²SCAN tends to overestimate metals' moments. The perfect crystal should give zero, but gives 36 µΩ·cm in PBEsol, 36 µΩ·cm in r²SCAN and 36 µΩ·cm in LDA, as the fit can take low transitions between a crystal's own bands for scattering. But these cells' spectrum in PBEsol is flat on average up to 0.3 eV, and each method's value is within 10% of what its lowest 0.05 eV gives with no fit, so the fit probably doesn't err so here. The perfect crystal has few or slow carriers, which so few k-points sample poorly, so with few or weak defects the value may be off severalfold. ", "PBEsol": 169.0, "r²SCAN": 168.0, "LDA": 169.0}, {"member": "12.0 for each 100 of all its sites, which is 24% of its Si sites", "note": "Its moments began parallel, and its electrons' spins never flip. Unaligned moments or spin–orbit coupling could raise the value. r²SCAN tends to overestimate metals' moments. The perfect crystal should give zero, but gives 36 µΩ·cm in PBEsol, 36 µΩ·cm in r²SCAN and 36 µΩ·cm in LDA, as the fit can take low transitions between a crystal's own bands for scattering. But these cells' spectrum in PBEsol is flat on average up to 0.3 eV, and each method's value is within 10% of what its lowest 0.05 eV gives with no fit, so the fit probably doesn't err so here. The perfect crystal has few or slow carriers, which so few k-points sample poorly, so with few or weak defects the value may be off severalfold. In the relaxation up to 12% of a cell's atoms on sites moved by over 0.6 Å, so the lattice has partly rebuilt itself, and the name says only how it began. A cell changed its shape by 9%, which a film's surroundings might not allow.", "PBEsol": 180.0, "r²SCAN": 193.0, "LDA": 178.0}], "agreement": {"margin": 2.0, "all methods": {"on_each_member's_sign": {"agree": 3, "disagree": 0}, "on_each_pair's_order": {"agree": 3, "disagree": 0}}, "r²SCAN against PBEsol": {"on_each_member's_sign": {"agree": 3, "disagree": 0}, "on_each_pair's_order": {"agree": 3, "disagree": 0}, "mean_difference": 0.333, "mean_absolute_difference_as_percent_of_the_mean_size": 4.9, "mean_absolute_difference_in_changes_between_members_as_percent_of_their_mean_size": 104.3}, "LDA against PBEsol": {"on_each_member's_sign": {"agree": 3, "disagree": 0}, "on_each_pair's_order": {"agree": 3, "disagree": 0}, "mean_difference": -0.667, "mean_absolute_difference_as_percent_of_the_mean_size": 0.4, "mean_absolute_difference_in_changes_between_members_as_percent_of_their_mean_size": 8.7}}}]}